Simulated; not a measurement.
{"title": "Selective deposition: Mo(CO)₆ [hexacarbonylmolybdenum] on a layer of the inhibitor benzotriazole on bare W(110)", "layer": {"each_molecule_binds_by": "benzotriazole → C₆H₅N₃*", "molecules_in_the_full_cell": 3, "molecules_per_nm2": 2.0, "note": "The layer is taken as given here, whether or not it would form and last at a process's temperature."}, "notation": "A star marks what is bound to the surface, and an inhibitor's group is written as its formula in square brackets.", "series": [{"series": "Selective deposition: Mo(CO)₆ [hexacarbonylmolybdenum] on a layer of benzotriazole on each surface", "what_changes": "the surface"}, {"series": "Selective deposition: each precursor on a layer of benzotriazole on bare W(110)", "what_changes": "the precursor"}, {"series": "Selective deposition: Mo(CO)₆ [hexacarbonylmolybdenum] on a layer of each inhibitor on bare W(110)", "what_changes": "the inhibitor"}], "method": {"slab": "The slab was cut from the bulk crystal, with 4 atomic layers. The lowest 2 are held at the bulk's places. Its pattern was then repeated in a wider cell. Learned potentials proposed the layer's packing. For this record DFT relaxed all but the 42 held atoms of the slab's 126 (W₈₄C₁₈H₁₅N₉), in a periodic cell of 12.94 by 12.94 Å at 118° (1.48 nm²) that is 27.5 Å high. Those atoms and that height are the full layer's.", "dft": "Plane-wave PAW DFT, with a cutoff of 540 eV (around which the plane waves fade out), a 2×2 mesh of k-points shifted from Γ by 0.5 and 0.5 of a step, Gaussian smearing of 0.2 eV and a dipole correction. Each gas is one molecule in a box, at the same cutoff. Structures were converged on r²SCAN+rVV10's own forces, to 0.05 eV/Å, or at worst 0.1, unless a doubt says otherwise, by our optimiser, in which a learned potential only chooses the next point. Each energy is then a single point with a search for lower electronic states, magnetic ones included. The values in optB88-vdW and rev-vdW-DF2 are such single points on r²SCAN+rVV10's structures, and not those methods' own minima or saddles.", "search": "The structures were proposed by the potential PET-MAD (PET-MAD-S 1.6, learned from r²SCAN without spin), with D3(BJ) added. For binding, the whole precursor was dropped on the layer from up to 32 starts, and the lowest were briefly annealed with the layer. A reaction's own start counts as bound too, unless the potential's way in to it has a hump that would hinder it. A lower start behind such a hump is noted, or listed as a reaction if it binds by over 1.8 eV. Each search's energies count from the lowest, in DFT, of a few forms of the layer alone, among them any lower one that it had itself made. These reactions were searched, unless a note says otherwise: the sort that is fastest on the clean face and up to two others, at the roomiest places that the layer leaves, and the likeliest of a few sorts of attack on the inhibitor. For each, the precursor was lowered into the layer from up to 32 starts, held with its bonds half made, and annealed. The lowest structures were climbed to saddles, or scanned along those bonds. Where the top was low, the precursor was also drawn back out by stages, to look for a higher point on its way in. DFT then converged the best path's top and its products, but didn't follow the path between them. A saddle has a negative curvature in DFT along the reacting bonds, and may have soft unstable motions besides. Where none was reached, the top is a structure that springs held, without the springs' energy, which can lie above or below the true saddle. Where the way in has a top too, the values are for the one whose free energy at 500 K is estimated to be higher, and each rate takes whichever is higher by its own method and temperature. A second learned potential also annealed some of the best structures, and its structure is used where DFT found that clearly lower. A lower pose or path, or another reaction altogether, may exist.", "states": "All of these are r²SCAN+rVV10's, unless a key names another method. An atom's number is its place in the cell, and a bonded neighbour is any atom within about 1.3 times the sum of the covalent radii, which at a saddle can be a mere contact. Energies count from the surface before the step, with any arriving gas far away. The dipole is the whole cell's, and is positive where its positive end is on top. The room above a site is the mean distance to the inhibitors' nearest heavy atom from points 1.5, 3 and 4.5 Å above it, each counted up to 6 Å. Positions are those of the precursor and the atoms that hold it, with the vacuum along +z.", "rates": "Rates are by transition-state theory, from each named method's energies on r²SCAN+rVV10's structures, with a value for each temperature. The spread is the range of the methods' logarithms. rev-vdW-DF2 and optB88-vdW are close kin, so their agreement shows little. Gases are ideal, with their translation, rigid rotation, symmetry number and spin. Estimated vibrations come from a rule of ours, which turns a gas's rigid motions into soft vibrations and is fitted to calculated ones, so their prefactors are only typical ones. On 919 calculated states, most of them outside that fit, it misses the free energy's thermal part by 12% on average (about 13-fold in a rate at 280 °C), and by far more with bulky ligands, so it's shifted to match a like calculated state where there is one. For a bulky precursor that is bonded or reacting on an insulator's layer, that shift instead comes from fits of ours to how tightly its structure is held, made on about 4,000 calculated states. With each face left out in turn, they miss those states' thermal part by 5% on average (about threefold in a rate at 250 °C). They're less sure in the most crowded states, and at a top that is no saddle. On a conductor's layer the same fits are used, and are less sure, since they were made on insulators. They're corrected there by half of their mean miss on the clean face, for that precursor or else for others. Every site is taken to cover 0.2 nm², to match the calculated one, to ignore its neighbours and to trap each molecule that strikes it while it's empty. Desorption follows from that by detailed balance. “At once” marks a constant over kT/h, about 10¹³ s⁻¹, where this theory fails and no spread is given. A reaction's rate is how fast an unreacted site is converted for good, if that were its only reaction. A product can fall back until its by-product leaves, or until a further step uses it up, which is assumed to take a second. Only the time that a site spends unreacted is counted, so a rate can exceed that step's. A reaction with no barrier, whose product lies below the bound molecule, is taken straight from the gas, with no wait as that molecule, so its rate is an upper limit. The rate includes the wait for a molecule, so it can't exceed the collisions, and methods that all reach that limit may still differ on the barrier. Tunnelling, other conformers and a weakly bound molecule's free gliding are left out, so the spread isn't the whole error. These are single steps on an ideal face, and not rates of growth."}, "known_errors": ["This method's transition states missed our check against measurements: r²SCAN+rVV10 put 18 of 19, mostly of small molecules on silicon and metals, lower against the gas than experiments do, and was off by 0.38 eV on average (76% of their mean size, or 3.7 decades in a rate at 250 °C), and rev-vdW-DF2 by 0.30 eV (59%). A second check judged r²SCAN+rVV10's mean errors by pass marks that we fixed beforehand. Its measurements are mostly of small molecules, and its desorptions mostly of weakly bound ones, near 200 K. The 55 free-energy barriers to desorption from metals were 22% off, mostly too high, which passes, but is no better than guessing one value for all (rev-vdW-DF2 was 30% off, mostly too low, and misses). Without Au and Ag r²SCAN+rVV10's error is 32%, which would miss. The 31 on bare oxides and graphite were 18% off, which passes (rev-vdW-DF2 was 29% off, and misses). The 20 prefactors of desorption were 1.5 decades off, mostly too high, which only just passes, but is no better than guessing one value for all. The 16 free-energy barriers to a first reaction on metals were 26% off, mostly too low, which misses (rev-vdW-DF2 was 26% off, mostly too low, and misses). The 14 free-energy barriers to a layer's decomposition on metals were 51% off, mostly too high, which misses, and is no better than guessing one value for all (rev-vdW-DF2 was 50% off, and misses). The worst was four times too high, in a perfect layer that left its fragments no free site, and 3 more layers gave no value. The 10 chances that a precursor reacts at a collision were 4.2 decades off, too high in 8, which misses, and is no better than guessing one value for all (rev-vdW-DF2 was 4.0 decades off, too high in 8, and misses). About half of those references are our estimates from the dose that saturates a face, whereas the calculation is for its best site. The 12 chances that H₂ or CH₄ reacts at a collision with a metal were 1.6 decades off, too high in 12, which passes (rev-vdW-DF2 was 1.0 decades off, too high in 10, and passes). The 43 full layers' densities were 27% off, which misses. On metals the outcome was right for 42 of 43 molecules that react on heating, and 18 of 27 that leave whole, which misses. Another 5 of its slowest cases hadn't ended. No rate was checked for a precursor of Mo, Ru or Hf, on a native oxide, or for any precursor on a layer.", "The layer is one packing in a small periodic cell, on an ideal slab, and a missing molecule repeats in every cell. A real layer has a range of gaps, and boundaries and dirt, and can spread aside to make room. A co-reactant can also change it, as by hydrolysing a silane's remaining ligands. So these numbers don't say whether a real film grows. No barrier in a layer has been checked against a measurement.", "Forty cases on layers were searched again, from another seed and with twice the effort. In r²SCAN+rVV10, 76 bound states moved by 0.06 eV on average (5% of the binding), and three were lower by 0.2 to 0.9 eV. 126 reactions' tops moved by 0.15 eV (13% of their mean distance from the gas's level): 12 were lower by 0.2 to 1.3 eV, and 14 higher by 0.2 to 1.0. So the fastest rate at 250 °C moved over a hundredfold on 17 of 75 faces. Both searches share their potentials and their rules for sites, and can miss the same path.", "Outside the rates, energies are electronic ones, extrapolated to no smearing, with no zero-point, thermal or entropy terms and no spin–orbit coupling. They hold for this slab and coverage, and the slab's size wasn't varied for this case.", "These are calculated steps on ideal slabs, and no forecast of whether or where a film grows, even where the methods agree. A rule that we built on such steps called 22 of 50 published cases of selective deposition rightly (44%), where always saying “no selectivity” gets 25."], "on_the_full_layer": {"the_layer_alone": {"room_above_the_roomiest_site_Å": 3.1, "work_function_eV": 3.67, "dipole_e_Å": 1.13}, "binding": {"value": {"quantity": "adsorption energy of the whole precursor, which is negative where it binds", "eV": {"r²SCAN+rVV10": -0.62, "optB88-vdW": -0.65, "rev-vdW-DF2": -0.44}, "agreement": "The slab's 3 methods with dispersion agree on the sign, and span 0.21 eV, or 34% of r²SCAN+rVV10's value."}, "held_by": "bonding of its O to the face's W", "shortest_distances_Å": {"its O to the face's W": 2.21}, "height_of_its_Mo_above_the_undisturbed_layer's_highest_heavy_atom_Å": 1.5, "bader_charge_of_the_bound_molecule_e": -0.28}, "reactions": [{"sort": "scission of its Mo–CO bond", "equation": "Mo(CO)₆ → Mo(CO)₅* + CO*"}, {"sort": "an attack at a lone pair of the inhibitor's N", "equation": "[C₆H₅N₃]* + Mo(CO)₆ → [C₆H₅N₃]Mo(CO)₅* + CO", "outcome": "DFT converged a saddle, which in the learned potential leads from the whole precursor to the products. On the way in between the inhibitors, the potential found no hump that lay above both its own top of the reaction and a level 1.1 eV under the gas.", "values": [{"quantity": "energy of the saddle, from the layer and the gas apart", "eV": {"r²SCAN+rVV10": 0.67, "optB88-vdW": 0.59, "rev-vdW-DF2": 0.83}, "agreement": "The slab's 3 methods with dispersion agree on the sign, and span 0.24 eV, or 36% of r²SCAN+rVV10's value."}, {"quantity": "barrier, from the bound precursor to the saddle", "eV": {"r²SCAN+rVV10": 1.29, "optB88-vdW": 1.24, "rev-vdW-DF2": 1.27}, "agreement": "The slab's 3 methods with dispersion span 0.05 eV, or 4% of r²SCAN+rVV10's value."}, {"quantity": "reaction energy with all the products on the surface, from the layer and the gas apart", "eV": {"r²SCAN+rVV10": -2.15, "optB88-vdW": -2.09, "rev-vdW-DF2": -1.86}, "agreement": "The slab's 3 methods with dispersion agree on the sign, and span 0.29 eV, or 13% of r²SCAN+rVV10's value."}, {"quantity": "reaction energy with its last product in the gas, from the layer and the gas apart", "eV": {"r²SCAN+rVV10": -0.04, "optB88-vdW": -0.12, "rev-vdW-DF2": 0.1}, "agreement": "The slab's 3 methods with dispersion disagree on the sign, and span 0.22 eV, about a value near zero."}], "states": [{"state": "the reaction's top", "energy_eV": 0.67, "lengths_Å": {"Mo127–N105": 2.94, "Mo127–C128": 2.81}, "height_of_its_Mo_above_the_undisturbed_layer's_highest_heavy_atom_Å": 1.1, "bonded_neighbours_Å": {"N105": "N104 1.41, C106 1.42, W74 2.14", "Mo127": "C138 1.94, C134 2.03, C130 2.04, C136 2.06, C132 2.06", "C128": "O129 1.14"}, "bader_charges_e": {"N105": -0.72, "Mo127": 1.45, "C128": 1.07}, "work_function_eV": 4.54, "dipole_e_Å": 0.41}, {"state": "the products on the surface", "energy_eV": -2.15, "lengths_Å": {"Mo127–N105": 2.38, "Mo127–C128": 6.45}, "height_of_its_Mo_above_the_undisturbed_layer's_highest_heavy_atom_Å": 0.6, "bonded_neighbours_Å": {"N105": "C106 1.42, N104 1.43, W74 2.17, Mo127 2.38", "Mo127": "C138 1.96, C130 2.02, C134 2.03, C132 2.05, C136 2.07, N105 2.38", "C128": "O129 1.17, W84 1.99"}, "bader_charges_e": {"N105": -0.77, "Mo127": 1.47, "C128": 0.64}, "work_function_eV": 4.77, "dipole_e_Å": 0.23}, {"state": "the surface without what leaves", "energy_eV": -0.04, "lengths_Å": {"Mo127–N105": 2.37}, "height_of_its_Mo_above_the_undisturbed_layer's_highest_heavy_atom_Å": 0.6, "bonded_neighbours_Å": {"N105": "C106 1.43, N104 1.43, W74 2.17, Mo127 2.37", "Mo127": "C138 1.96, C130 2.02, C134 2.03, C132 2.05, C136 2.07, N105 2.37"}, "bader_charges_e": {"N105": -0.77, "Mo127": 1.47}, "work_function_eV": 4.63, "dipole_e_Å": 0.34}]}], "rates": {"celsius": [150, 250, 350], "gas_pressure_Pa": 10, "log10_collisions_with_a_site_per_second": [4.2, 4.2, 4.1], "the_whole_molecule": {"vibrations": "estimated", "entropy_of_adsorption_J_per_mol_K_at_250_C_and_1_bar": -180, "desorption": {"log10_prefactor_per_second_at_250_C": 17.3, "arrhenius_activation_energy_eV_at_250_C": {"r²SCAN+rVV10": 0.58, "optB88-vdW": 0.62}, "log10_rate_constant_per_second": {"r²SCAN+rVV10": [10.4, 11.8, 12.6], "rev-vdW-DF2": [12.5, "at once", "at once"], "optB88-vdW": [10.0, 11.4, 12.3], "spread": [2.5, null, null]}}, "log10_share_of_sites_taken_if_it_did_not_react": {"r²SCAN+rVV10": [-6.2, -7.6, -8.5], "rev-vdW-DF2": [-8.3, -9.3, -10.0], "optB88-vdW": [-5.8, -7.2, -8.2], "spread": [2.5, 2.1, 1.8]}}, "reactions": [{"equation": "Mo(CO)₆ → Mo(CO)₅* + CO*"}, {"equation": "[C₆H₅N₃]* + Mo(CO)₆ → [C₆H₅N₃]Mo(CO)₅* + CO, where the inhibitor's group is in square brackets", "vibrations": "estimated", "over_its_transition_state_from_the_bound_molecule": {"log10_prefactor_per_second_at_250_C": 12.3, "log10_rate_constant_per_second": {"r²SCAN+rVV10": [-2.8, 0.1, 2.0], "rev-vdW-DF2": [-2.7, 0.2, 2.1], "optB88-vdW": [-2.3, 0.5, 2.4], "spread": [0.5, 0.4, 0.4]}}, "log10_rate_per_site_per_second_if_it_were_the_only_reaction": {"r²SCAN+rVV10": [-9.0, -7.6, -6.5], "rev-vdW-DF2": [-11.0, -9.1, -7.8], "optB88-vdW": [-8.1, -6.8, -5.8], "spread": [2.9, 2.3, 2.0]}}]}}, "on_the_layer_with_one_molecule_missing": {"the_layer_alone": {"room_above_the_roomiest_site_Å": 4.3, "work_function_eV": 3.93, "dipole_e_Å": 0.91}, "binding": {"value": {"quantity": "adsorption energy of the whole precursor, which is negative where it binds", "eV": {"r²SCAN+rVV10": -0.56, "optB88-vdW": -0.56, "rev-vdW-DF2": -0.4}, "agreement": "The slab's 3 methods with dispersion agree on the sign, and span 0.16 eV, or 29% of r²SCAN+rVV10's value."}, "held_by": "bonding of its O to the face's W", "shortest_distances_Å": {"its O to the face's W": 2.25}, "height_of_its_Mo_above_the_undisturbed_layer's_highest_heavy_atom_Å": 3.0, "bader_charge_of_the_bound_molecule_e": -0.17}, "reactions": [{"sort": "scission of its Mo–CO bond", "equation": "Mo(CO)₆ → Mo(CO)₅* + CO*", "outcome": "No barrier to the change of bonds was calculated, since in the learned potential this path's top lay over 0.4 eV under the gas, and the precursor didn't stay whole at its start.", "values": [{"quantity": "reaction energy with all the products on the surface, from the layer and the gas apart", "eV": {"r²SCAN+rVV10": -5.67, "optB88-vdW": -4.84, "rev-vdW-DF2": -5.02}, "agreement": "The slab's 3 methods with dispersion agree on the sign, and span 0.83 eV, or 15% of r²SCAN+rVV10's value."}], "states": [{"state": "the products on the surface", "energy_eV": -5.67, "lengths_Å": {"Mo113–C114": 2.56, "Mo113–W82": 2.77, "C114–W77": 2.48}, "height_of_its_Mo_above_the_undisturbed_layer's_highest_heavy_atom_Å": 0.0, "bonded_neighbours_Å": {"W77": "N90 2.05, C114 2.48, 10 W at 2.64 to 3.26", "W82": "C114 2.05, 10 W at 2.68 to 3.28, Mo113 2.77", "Mo113": "C124 1.99, C120 2.01, C116 2.05, C122 2.23, C114 2.56, W64 2.72, W82 2.77, W81 3.03, W65 3.23", "C114": "O115 1.18, W82 2.05, W77 2.48, Mo113 2.56"}, "bader_charges_e": {"W77": 0.49, "W82": 0.22, "Mo113": 1.08, "C114": 0.44}, "work_function_eV": 4.72, "dipole_e_Å": 0.27}], "positions_Å": {"the products on the surface": "W64 15.32 3.85 12.66; W65 15.05 6.59 12.79; W70 17.57 7.64 12.79; W77 10.03 4.43 12.63; W81 12.78 2.68 12.70; W82 12.48 5.48 12.76; W84 15.47 1.13 12.74; Mo113 13.89 4.43 14.90; C114 11.46 5.15 14.51; O115 10.82 5.08 15.50; C116 13.60 6.10 16.06; O117 13.36 6.99 16.74; C118 15.57 7.47 14.50; O119 15.85 7.92 15.56; C120 13.18 3.24 16.35; O121 12.79 2.49 17.13; C122 14.32 2.38 14.14; O123 14.97 1.38 14.73; C124 15.73 4.26 15.63; O125 16.77 4.17 16.13"}, "notes_on_the_results": {"doubts": ["Bonds that the equation doesn't show have changed in the products on the surface (Mo113–C118 parted), and its energy includes that."]}}, {"sort": "the reaction of a pose as DFT relaxed it", "equation": "Mo(CO)₆ → its products* (Mo–C parted)", "outcome": "A pose that the learned potential had reached from the gas, with springs keeping the precursor whole, reacted as DFT relaxed it. No barrier before that pose was searched for.", "values": [{"quantity": "reaction energy with all the products on the surface, from the layer and the gas apart", "eV": {"r²SCAN+rVV10": -5.68, "optB88-vdW": -4.84, "rev-vdW-DF2": -5.02}, "agreement": "The slab's 3 methods with dispersion agree on the sign, and span 0.84 eV, or 15% of r²SCAN+rVV10's value."}], "states": [{"state": "the products on the surface", "energy_eV": -5.68, "height_of_its_Mo_above_the_undisturbed_layer's_highest_heavy_atom_Å": 0.0, "bonded_neighbours_Å": {"Mo113": "C114 1.99, C118 2.01, C116 2.05, C122 2.23, C124 2.56, W64 2.72, W82 2.77, W81 3.03, W65 3.23"}, "bader_charges_e": {"Mo113": 1.08}, "work_function_eV": 4.72, "dipole_e_Å": 0.27}]}], "not_searched": ["No further reaction was searched, since in the learned potential the precursor reacts freely with the face itself."], "rates": {"celsius": [150, 250, 350], "gas_pressure_Pa": 10, "log10_collisions_with_a_site_per_second": [4.2, 4.2, 4.1], "the_whole_molecule": {"vibrations": "estimated", "entropy_of_adsorption_J_per_mol_K_at_250_C_and_1_bar": -170, "desorption": {"log10_prefactor_per_second_at_250_C": 16.8, "arrhenius_activation_energy_eV_at_250_C": {"r²SCAN+rVV10": 0.53, "optB88-vdW": 0.52}, "log10_rate_constant_per_second": {"r²SCAN+rVV10": [10.5, 11.7, 12.5], "rev-vdW-DF2": [12.5, "at once", "at once"], "optB88-vdW": [10.6, 11.8, 12.6], "spread": [2.0, null, null]}}, "log10_share_of_sites_taken_if_it_did_not_react": {"r²SCAN+rVV10": [-6.3, -7.6, -8.4], "rev-vdW-DF2": [-8.3, -9.2, -9.8], "optB88-vdW": [-6.4, -7.6, -8.5], "spread": [2.0, 1.6, 1.4]}}, "reactions": [{"equation": "Mo(CO)₆ → Mo(CO)₅* + CO*", "note": "No barrier was found on the path to its product, so its rate is an upper limit.", "vibrations": "estimated", "log10_chance_that_a_colliding_molecule_reacts_before_it_leaves": {"r²SCAN+rVV10": [0.0, 0.0, 0.0], "rev-vdW-DF2": [0.0, 0.0, 0.0], "optB88-vdW": [0.0, 0.0, 0.0], "spread": [0.0, 0.0, 0.0]}, "log10_rate_per_site_per_second_if_it_were_the_only_reaction": {"r²SCAN+rVV10": [4.2, 4.2, 4.1], "rev-vdW-DF2": [4.2, 4.2, 4.1], "optB88-vdW": [4.2, 4.2, 4.1], "spread": [0.0, 0.0, 0.0]}}, {"equation": "Mo(CO)₆ → its products* (Mo–C parted)", "note": "No barrier was found on the path to its product, so its rate is an upper limit.", "vibrations": "estimated", "log10_rate_per_site_per_second_if_it_were_the_only_reaction": {"r²SCAN+rVV10": [4.2, 4.2, 4.1], "rev-vdW-DF2": [4.2, 4.2, 4.1], "optB88-vdW": [4.2, 4.2, 4.1], "spread": [0.0, 0.0, 0.0]}}]}}, "run_times": ["annealing of the layer with the learned potential PET-MAD and D3(BJ), 2 runs (112 to 126 atoms): 194 to 222 s each on 16 vCPUs (AMD EPYC, Intel Xeon).", "search for the precursor's poses on the layer with the learned potential PET-MAD and D3(BJ), 2 runs (125 to 139 atoms): 393 to 692 s each on 16 vCPUs (AMD EPYC).", "search for the precursor's reaction in the layer with the learned potential PET-MAD and D3(BJ), 3 runs (125 to 139 atoms): 1,464 to 2,875 s each on 16 vCPUs (AMD EPYC, Intel Xeon).", "r²SCAN+rVV10 relaxation of a molecule in the DFT code, with the learned potential PET-MAD choosing the steps, 2 runs (2 to 13 atoms): 14 to 85 s each on 8 vCPUs (AMD EPYC).", "r²SCAN+rVV10 single point of a molecule in the DFT code, with a search for lower electronic states, 2 runs (2 to 13 atoms): 18 to 46 s each on 8 vCPUs (AMD EPYC).", "r²SCAN+rVV10 relaxation, with the learned potential PET-MAD choosing the steps, 12 runs (112 to 139 atoms): 65 to 3,148 s each on 16 vCPUs (AMD EPYC, Intel Xeon).", "anneals by molecular dynamics, and relaxations with a learned potential, and not DFT, 5 runs (125 to 139 atoms): 117 to 196 s each on one shared H100.", "r²SCAN+rVV10 single point, with a search for lower electronic states, 11 runs (112 to 139 atoms): 888 to 4,147 s each on 16 vCPUs (AMD EPYC, Intel Xeon).", "r²SCAN+rVV10 held relaxation, with the learned potential PET-MAD choosing the steps (139 atoms): 286 s on 16 vCPUs (AMD EPYC).", "r²SCAN+rVV10 search for a saddle in the DFT code, with the learned potential PET-MAD choosing the steps (139 atoms): 571 s on 16 vCPUs (AMD EPYC).", "rev-vdW-DF2 single point, with a search for lower electronic states, 11 runs (112 to 139 atoms): 477 to 1,624 s each on 16 vCPUs (AMD EPYC, Intel Xeon).", "optB88-vdW single point, with a search for lower electronic states, 11 runs (112 to 139 atoms): 557 to 2,311 s each on 16 vCPUs (AMD EPYC, Intel Xeon).", "rev-vdW-DF2 single point of a molecule in the DFT code, with a search for lower electronic states, 2 runs (2 to 13 atoms): 12 to 25 s each on 8 vCPUs (AMD EPYC).", "optB88-vdW single point of a molecule in the DFT code, with a search for lower electronic states, 2 runs (2 to 13 atoms): 10 to 25 s each on 8 vCPUs (AMD EPYC)."]}